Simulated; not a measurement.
{"formula": "YAuSn", "space_group": "F-43m", "property": "band gap", "method": {"name": "HSE06, without phonons or spin–orbit coupling, but for the values that name the coupling", "program": "dft", "known_error": "In our tests on 27 semiconductors to which it gave under 1 eV, HSE06 missed the measured gap by 0.2 eV on average."}, "notes": ["The change that spin–orbit coupling makes to the gap is from HSE06 made self-consistent with it.", "In our tests on 16 gaps under 4 eV, HSE06 with the coupling was 0.2 eV narrower than measured on average, and it can be 1 eV narrower in an ionic crystal."], "caution": "Some of these results are doubtful; see the notes after them.", "structure": {"cell": {"a": 6.697}, "sites": [["Y", "4a", 0, 0, 0], ["Au", "4c", 0.25, 0.25, 0.25], ["Sn", "4b", 0.5, 0.5, 0.5]], "relaxed_in": "r²SCAN", "starting_structure": "a calculated one from the Alexandria database"}, "values": {"band_gap_eV": 0.19, "gap_type": "indirect", "valence_top_at": "Γ", "conduction_bottom_at": "X", "least_direct_gap_eV": 1.45, "least_direct_gap_at": "Γ", "band_gap_with_spin_orbit_eV": 0.0}, "ground_state": {"method": "r²SCAN", "program": "dft", "energy_above_hull_meV_per_atom": 0, "band_gap_eV": 0.13, "band_gap_with_spin_orbit_eV": 0.0, "magnetic_order": "none"}, "notes_on_the_results": {"notes": ["With the coupling, any gap is under 0.05 eV.", "The remaining notes are on the crystal's structure and ground state.", "Spin–orbit coupling takes the ground state's density of states at the Fermi level from 0.00 to 0.03 per eV per atom."]}, "run_times": {"this_property": ["HSE06 single point, 2 runs (3 atoms): 6 s (4×4×4 k-mesh) and 9 s (6×6×6 k-mesh) on 16 vCPUs (AMD EPYC).", "HSE06+SOC single point, 2 runs (3 atoms): 19 s (4×4×4 k-mesh) and 51 s (6×6×6 k-mesh) on 16 vCPUs (AMD EPYC).", "Together these used 23 vCPU-minutes."]}}